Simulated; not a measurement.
{"formula": "PbMoO4", "space_group": "I4_1/a", "property": "the elastic constants, and the bulk, shear and Young's moduli, in HSE06", "method": {"name": "small strains in HSE06, starting from the crystal as relaxed in HSE06", "program": "dft", "run_in": "HSE06", "as_run": ["The DFT code strained the relaxed crystal in HSE06. Its stresses are corrected for a coarse k-mesh by runs of r²SCAN."], "in_general": "The crystal is relaxed in HSE06, with D3 dispersion if its ground state is in HSE06+D3 or has layers, chains or molecules, and strained slightly along each independent direction, in its magnetic order. Each cell's atoms are relaxed on a coarse k-mesh, and r²SCAN's change of stress on a fine one corrects for that, except in magnetic, correlated or nearly gapless insulators. The moduli are Hill's means at 0 K. The DFT code relaxes the crystal and each strained cell's atoms, and gives the stresses. Our own scripts combine them and fit the constants."}, "notes": ["The DFT code strained the relaxed crystal in HSE06. Its stresses are corrected for a coarse k-mesh by runs of r²SCAN."], "values": {"bulk_modulus_in_HSE06_in_GPa": 70, "shear_modulus_in_HSE06_in_GPa": 23, "Young's_modulus_in_HSE06_in_GPa": 63}, "structure": {"origin_choice": 2, "cell": {"a": 5.468, "c": 12.167}, "sites": [["Pb", "4a", 0, 0.25, 0.125], ["Mo", "4b", 0, 0.25, 0.625], ["O", "16f", 0.1338, 0.0168, 0.7049]], "relaxed_in": "HSE06", "starting_structure": "a measured one from the Crystallography Open Database"}, "notes_on_the_results": {"notes": ["Elastic constants in GPa (atoms relaxed under strains of about 1%, x along a and y in the plane of a and b): C₁₁ = 104, C₁₂ = 65.3, C₁₃ = 50.9, C₃₃ = 92.7, C₄₄ = 24.6, C₆₆ = 33.6, C₁₆ = −13.3.", "A polycrystal, by Hill's mean: bulk modulus 70.0 GPa, shear modulus 23.4 GPa, Young's modulus 63.2 GPa, Poisson's ratio 0.35.", "Held at the hybrid's lattice and not its own, and with its atoms relaxed, r²SCAN gives a bulk modulus of 71.1 GPa and a shear modulus of 24.7 GPa."]}, "run_times": {"this_calculation": ["r²SCAN relaxation in a fixed cell for the elastic constants, 5 runs (12 atoms, 128 k-points): from 29 s to 2.0 min (both of those: 7 steps) on 16 vCPUs (Intel Xeon), summing to 5.2 min.", "HSE06 relaxation in a fixed cell for the elastic constants, 4 runs (12 atoms, 16 k-points): from 6.2 min (4 steps) to 11 min (6 steps) on 16 vCPUs (Intel Xeon), summing to 33 min.", "r²SCAN single point for the elastic constants, 8 runs (12 atoms): from 4 s (16 k-points) to 20 s (128 k-points) on 4 vCPUs (Intel Xeon), summing to 75 s.", "Together these used 10 vCPU-hours."]}}